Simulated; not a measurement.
{"formula": "FeTa2Se6", "space_group": "C2/m", "property": "band gap", "method": {"name": "HSE06, without phonons or spin–orbit coupling", "program": "dft", "known_error": "In our tests HSE06 left no gap in two magnets that are measured to have one of about 1 eV or more."}, "notes": ["The calculation keeps the crystal's symmetry, so it could miss a gap that needs orbitals or charges to order, or atoms to pair.", "The remaining notes are on the crystal's structure and ground state.", "Without a U, r²SCAN+rVV10 can turn an insulating sulfide or selenide with moments into a metal, as r²SCAN did GaV₄S₈ in our tests, though most such metals had no gap in HSE06 either.", "r²SCAN+rVV10 can give a metal moments that are too large, or that the real one lacks, and can choose the wrong order."], "caution": "Some of these results are doubtful; see the notes after them.", "values": {"band_gap_eV": 0.0}, "structure": {"cell": {"a": 12.786, "b": 3.401, "c": 10.416, "beta": 118.86}, "sites": [["Fe", "2a", 0, 0, 0], ["Ta", "4i", 0.3267, 0, 0.7159], ["Se", "4i", 0.0023, 0, 0.231], ["Se", "4i", 0.2121, 0, 0.1217], ["Se", "4i", 0.3367, 0, 0.4592]], "relaxed_in": "r²SCAN+rVV10", "starting_structure": "a calculated one from the Alexandria database"}, "ground_state": {"method": "r²SCAN+rVV10", "program": "dft", "energy_above_hull_meV_per_atom": 30, "band_gap_eV": 0.0, "band_gap_with_spin_orbit_eV": 0.0, "magnetic_order": "antiferromagnetic", "kind_of_order_is_decided_in_this_method": false}, "notes_on_the_results": {"notes": ["The valence and conduction bands overlap, by at least 0.42 eV.", "HSE06's state is the lower of two that were found with the d or f orbitals filled differently, by 8 meV per atom.", "The remaining notes are on the crystal's structure and ground state.", "The magnetic order is undecided, since the lowest states are too close to rank with confidence."]}, "run_times": {"this_property": ["HSE06 single point with band energies, 2 runs (18 atoms, 48 k-points, bands at 10 k-points, spin-polarised): 75 s to 2.4 min each on 32 vCPUs (AMD EPYC).", "PBEsol+U single point, 2 runs (18 atoms, 15 k-points, spin-polarised): 10 to 26 s each on 4 vCPUs (AMD EPYC).", "PBEsol+U search for the lowest filling of the orbitals (18 atoms, 15 k-points, spin-polarised, light settings): 5.0 min on 4 vCPUs (AMD EPYC).", "Together these used 2.3 vCPU-hours."]}}